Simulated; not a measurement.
{"formula": "Mn6FeZnN2", "space_group": "P4/mmm", "property": "relaxed structure and formation energy", "method": {"name": "r²SCAN", "program": "dft", "known_error": "On magnetic metals in our tests, it missed measured formation enthalpies by 0.08 eV per atom and volumes by 2% on average. Its competing phases and elements may have used any of our builds. Put on one zero, their energies agreed within 0.13 meV per atom in nine of ten, but about one magnetic run in fifty ended in another state."}, "notes": ["A learned potential took the relaxation's first steps, and DFT finished it. No distortion of lower symmetry was looked for, except any that an order of spins or orbitals brings, so the crystal may be unstable against one.", "The hull is built from a list of measured and predicted phases of these elements, in the same method. Most of those were relaxed by a learned potential and then loosely by DFT, which in a few left the potential's cell as it was.", "In our tests the cohesive energies of 22 transition metals missed by 0.4 eV per atom on average, and a compound carries its elements' errors in proportion.", "The states at the Fermi level are averaged over about 0.1 eV.", "A label such as Mn1 counts that element's sites, in the structure's order.", "Our list of phases has no other structure of this formula, so none was compared.", "r²SCAN can give a metal moments that are too large, or that the real one lacks, and can choose the wrong order.", "r²SCAN's large moments on Mn made several metals' volumes over 5% too large in our tests.", "r²SCAN puts the magnetic metals Cr, Fe and Co too low in energy beside many of their compounds, so this crystal's energy above the hull may be too high."], "caution": "Some of these results are doubtful; see the notes after them.", "structure": {"cell": {"a": 3.957, "c": 7.758}, "sites": [["Mn", "1a", 0, 0, 0], ["Mn", "1d", 0.5, 0.5, 0.5], ["Mn", "4i", 0, 0.5, 0.2571], ["Fe", "1b", 0, 0, 0.5], ["Zn", "1c", 0.5, 0.5, 0], ["N", "2g", 0, 0, 0.2531]], "relaxed_in": "r²SCAN", "before_relaxation": {"source": "a calculated one, made by putting other elements into a structure from the Materials Project or the Crystallography Open Database and relaxing it with the learned potential PET-OMat", "space_group": "P4/mmm", "cell": {"a": 3.758, "c": 7.594}, "sites": [["Mn", "1a", 0, 0, 0], ["Mn", "1d", 0.5, 0.5, 0.5], ["Mn", "4i", 0, 0.5, 0.2719], ["Fe", "1b", 0, 0, 0.5], ["Zn", "1c", 0.5, 0.5, 0], ["N", "2g", 0, 0, 0.2516]]}}, "values": {"formation_energy_eV_per_atom": -0.306, "energy_above_hull_meV_per_atom": 26, "cohesive_energy_eV_per_atom": 3.81, "band_gap_eV": 0.0, "states_at_fermi_level_per_eV_per_atom": 0.41, "unenhanced_sommerfeld_coefficient_mJ_per_K2_per_mol_of_atoms": 0.97, "density_g_per_cm3": 6.55, "volume_Å3_per_atom": 12.15, "magnetic_order": "antiferromagnetic", "kind_of_order_is_decided_in_this_method": false, "net_moment_μB_per_formula_unit": 0.0, "dimensions_of_bonding": 3, "is_polar": false, "nearest_neighbours_Å": {"Fe–N": 1.92, "Mn–N": 1.96, "Mn–Mn": 2.73, "Mn–Zn": 2.8}, "neighbours": {"Mn1": "2 N at 1.96 Å (180° apart), 4 Zn at 2.80 Å and 8 Mn at 2.81 Å", "Mn2": "8 Mn at 2.73 Å and 4 Fe at 2.80 Å [cuboctahedron]", "Mn3": "2 N at 1.98 Å (178° apart), 8 Mn (2 at 2.73, 4 at 2.80 and 2 at 2.81 Å), 2 Fe at 2.73 Å and 2 Zn at 2.81 Å", "Fe": "2 N at 1.92 Å (180° apart) and 12 Mn (8 at 2.73 and 4 at 2.80 Å)", "Zn": "12 Mn (4 at 2.80 and 8 at 2.81 Å) [cuboctahedron]", "N": "1 Fe at 1.92 Å and 5 Mn (1 at 1.96 and 4 at 1.98 Å) [NFeMn₅ octahedron]"}, "shortest_distances_of_other_pairs_Å": {"Fe–Fe": 3.96, "Zn–Zn": 3.96}, "lowest_mixture_of_other_formulas": [{"formula": "Mn3ZnN", "space_group": "Pm-3m", "share_of_atoms": 0.5, "formation_energy_eV_per_atom": -0.362, "structure_is_from": "the Materials Project"}, {"formula": "Mn4N", "space_group": "Pm-3m", "share_of_atoms": 0.3, "formation_energy_eV_per_atom": -0.31, "structure_is_from": "the Materials Project"}, {"formula": "Mn3N2", "space_group": "I4/mmm", "share_of_atoms": 0.1, "formation_energy_eV_per_atom": -0.585, "structure_is_from": "the Materials Project"}, {"formula": "Fe", "share_of_atoms": 0.1}], "energy_above_that_mixture_meV_per_atom": 26}, "notes_on_the_results": {"notes": ["The formation energy is relative to antiferromagnetic δ-Mn (lower in r²SCAN than its usual form), ferromagnetic bcc Fe, hcp Zn and N₂ molecules.", "The magnetic order is undecided, since the lowest states are too close to rank with confidence.", "In its magnetic order, a distortion shifts atoms by up to 0.03 Å, which is averaged out in the structure that is given. Before that averaging, Fe has 2 N at 1.89 and 1.94 Å."]}, "run_times": {"relaxation_and_ground_state": ["The learned potential PET-OMat, first guess at the structure, which DFT may not use (10 atoms): 8 s on 4 vCPUs (Intel Xeon).", "r²SCAN single point, 5 runs (spin-polarised): from 9 s (10 atoms, 100 k-points) to 1.8 min (20 atoms, 392 k-points) on 4 vCPUs, summing to 3.5 min.", "r²SCAN single point, 2 runs (spin-polarised): 14 s (10 atoms, 810 k-points) and 28 s (20 atoms, 196 k-points, light settings) on 16 vCPUs.", "r²SCAN relaxation (10 atoms, 384 k-points, spin-polarised, 10 steps): 13 s on 16 vCPUs (AMD EPYC 9R45).", "r²SCAN relaxation (20 atoms, 196 k-points, spin-polarised, 6 steps): 58 s on 4 vCPUs (AMD EPYC).", "r²SCAN single point, 36 runs (spin-polarised): from 9 s (10 atoms, 384 k-points, light settings) to 1.9 min (20 atoms, 192 k-points, light settings) on 4 vCPUs, summing to 17 min.", "r²SCAN single point, 3 runs (20 atoms, spin-polarised, light settings): from 15 s (192 k-points) to 21 s (200 k-points) on 16 vCPUs, summing to 54 s.", "r²SCAN relaxation, 5 runs (10 atoms, 294 k-points, spin-polarised): from 21 s to 69 s (both of those: 6 steps) on 4 vCPUs (Intel Xeon), summing to 3.7 min.", "r²SCAN relaxation (20 atoms, 150 k-points, spin-polarised, 6 steps): 25 s on 16 vCPUs (AMD EPYC).", "r²SCAN single point with band energies (20 atoms, 392 k-points, bands at 111 k-points, spin-polarised): 2.1 min on 4 vCPUs (AMD EPYC 9R45).", "Together these used 2.5 vCPU-hours."]}}